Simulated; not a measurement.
{"step": "Si3H8* → SiH3SiHSiH3* + H*", "covered_by": "CH2CHCH2*, 4 in the cell, or 3.4 a nm²", "face": "CoSi(100)", "about": "Part of a network of reactions for the thermal atomic layer deposition of CoSi on itself. The slab was cut from the crystal at rev-vdW-DF2's lattice (a = 4.419 Å), and is 7.5 Å thick, with its lowest 50% of atoms held and Co and Si outermost. In rev-vdW-DF2 it had the lowest surface energy, by only 1 to 3%, of 29 endings of 6 low-index faces that aren't polar, each in its smallest cell, at chemical potentials midway between those of the film's equilibria with its two neighbouring solids. In rev-vdW-DF2's tests of this slab with Cl, CO and an adatom, a finer k-mesh than the energies' moved an energy of adsorption by up to 0.008 eV (0.5%), a wider cell (where the site was the same) by 0.005 eV (0.3%), and more held layers by 0.01 eV (0.7%), where the percentages are of those energies' mean size. The clean slab has no moment in rev-vdW-DF2, but r²SCAN+rVV10 has a magnetic state that is 20 meV an atom lower, which isn't used.", "method": "Plane-wave PAW DFT in our DFT code. rev-vdW-DF2 made the structures and vibrations, from starts that learned potentials proposed, and r²SCAN+rVV10, optB88-vdW and RPBE are single points on those structures. optB88-vdW is close kin to rev-vdW-DF2, so their agreement shows little. RPBE has no dispersion, so it binds large fragments too weakly, to the slab and to each other. A star marks what is adsorbed. Energies are electronic, with no zero-point energy unless they say so. PET-MAD ran with D3 dispersion. The slab is Co48Si48, with its lowest 48 atoms held, in a cell of 1.17 nm² by 25 Å, with a dipole correction. Its k-mesh is 2×2 shifted for structures and 3×3 for energies, which are extrapolated from a Gaussian smearing of 0.2 eV. Each energy had a search for lower electronic states. rev-vdW-DF2's also tested for a magnet, and the other methods have spin only where it found one. In a bond or a structure the slab's atoms are marked (s) and the layer's (l), and z is from the slab's highest atom under the layer alone. Atoms count as bonded within 1.22 times the sum of their covalent radii plus 0.1 Å, and hollows of different stacking aren't told apart. Wavenumbers are with the slab held still, so by the reduced mass the stretch of a bond to one of its atoms is too low, by up to about half where that atom is much the lighter. The layer is held still too, so the stretch of a heavy atom's bond to one of its light atoms can be several times too low. The layer's copies are spectators, and whatever the equation names is added to them. Every structure has that same count, which stay whole on the slab but are arranged anew, and its energy is taken against the layer alone, as its own search arranged it, which needn't be the lowest way. What is added can squeeze the spectators into the rest of a small cell, which can cost more than on a wide face at this coverage. Only a metal atom that is added, bare or in a complex, may bond to spectators, and not if one of its ligands is their like. Any other bond to one counts as another species, and so as another step. Whether such a layer would form, or last at a process's temperature, isn't tested here. Each reactant and product is at its lowest found, in a cell of its own with the whole layer. But Si3H8* was sought by landing the free molecule, so a lower form may lie behind a barrier. A path may pass through such a form, and the values still count from the given one.", "the_layer_alone_in_rev-vdW-DF2": {"copies_by_their_bonds": {"C to 1 Co (×2); C to 1 Si": 4}}, "search": "The learned potential PET-MAD began 18 scans and 40 guesses with the bonds half made, tried tops in 80 further arrangements of the spectators, and refined the lowest. DFT tried 2 of its lowest paths, and a lower one may exist. Moves between sites, of the spectators too, are taken to be faster than the step.", "known_errors": ["Against 15 barriers of small molecules on Ru, Rh, Ir and NiAl, derived from measurements (three are those of functionals that match molecular beams, one of them RPBE), the mean absolute error was 0.41 eV (46% of the mean size) in rev-vdW-DF2, 0.50 (55%) in r²SCAN+rVV10, 0.35 (39%) in optB88-vdW and 0.16 (18%) in RPBE. On average rev-vdW-DF2 put the 7 from the gas 0.56 eV (77%) too low, the 5 splittings on the surface 0.29 eV (31%) too low and the 3 recombinations 0.28 eV (22%) too high. In rev-vdW-DF2, 29 differences between them of over 0.2 eV (0.87 on average) were 58% off, and 86% had the right sign. So rev-vdW-DF2 missed our pass mark (0.2 eV and 25%, with differences under 50% off and 85% right in sign). RPBE met it. Trends between faces are barely tested. No measured case had a halogen, a precursor or a large ligand, or was on Mo or a silicide.", "That check is of clean faces. Among spectators only two values were checked, water's binding among O on Ru and CO's barrier to burning among O on Rh (with 0.44 of a layer, against the measured 0.5), and the mean absolute error was 0.18 eV (20% of the mean size) in rev-vdW-DF2, 0.33 (37%) in r²SCAN+rVV10, 0.18 (21%) in optB88-vdW and 0.27 (30%) in RPBE. These are too few for a pass.", "A lower arrangement may exist. A fragment that is no step's reactant has seldom had such a start.", "Of 161 random states and tops on covered faces, a search twice as long from another seed found one lower by over 0.1 eV for 29 (18%), by 1.12 eV at most, and only a higher one for 25. It found one for 1 of the 2 that had none.", "In 14 random cases with no spin in the narrower cells, VASP's r²SCAN+rVV10 gave the saddles' heights over their two ends within 0.008 eV of this program's on average (1.0% of their mean size), and 0.04 eV at worst."], "outcome": "The top is a saddle that was converged on DFT's forces, with a negative curvature along its mode. DFT relaxations from its two sides gave the structures before and after it. Those could stop at 0.05 eV/Å, so either may be a shelf and no true minimum.", "top_above_the_reactants_eV": {"covered": {"rev-vdW-DF2": 0.42, "r²SCAN+rVV10": 0.42, "optB88-vdW": 0.51, "RPBE": 0.44, "range": "0.09 eV, 20% of their mean size (0.09 eV without RPBE)"}, "clean": {"rev-vdW-DF2": 0.29, "r²SCAN+rVV10": 0.31, "optB88-vdW": 0.31, "RPBE": 0.31}}, "top_above_the_free_molecule_eV": {"covered": {"rev-vdW-DF2": -1.23, "r²SCAN+rVV10": -1.64, "optB88-vdW": -0.98, "RPBE": 0.79, "range": "2.43 eV, 209% of their mean size (0.66 eV without RPBE)", "signs": "differ, but only by RPBE's"}, "clean": {"rev-vdW-DF2": -3.18, "r²SCAN+rVV10": -3.7, "optB88-vdW": -2.84, "RPBE": -1.79}}, "top_above_the_products_eV": {"covered": {"rev-vdW-DF2": 0.28, "r²SCAN+rVV10": 0.19, "optB88-vdW": 0.28, "RPBE": 0.22, "range": "0.09 eV, 37% of their mean size (0.09 eV without RPBE)"}, "clean": {"rev-vdW-DF2": 0.7, "r²SCAN+rVV10": 0.73, "optB88-vdW": 0.62, "RPBE": 0.69}}, "reaction_energy_eV": {"covered": {"rev-vdW-DF2": 0.14, "r²SCAN+rVV10": 0.23, "optB88-vdW": 0.22, "RPBE": 0.22, "range": "0.09 eV, 44% of their mean size (0.09 eV without RPBE)", "signs": "agree"}, "clean": {"rev-vdW-DF2": -0.41, "r²SCAN+rVV10": -0.42, "optB88-vdW": -0.3, "RPBE": -0.38}}, "rise_of_the_top_from_the_clean_face_eV": {"rev-vdW-DF2": 1.95, "r²SCAN+rVV10": 2.06, "optB88-vdW": 1.86, "RPBE": 2.58, "range": "0.72 eV, 34% of their mean size (0.20 eV without RPBE)", "signs": "agree"}, "entrance": "PET-MAD pressed the molecule through the layer onto the slab and lifted it off in several ways, and DFT relaxed only the highest point of the lowest one or two, with the height of its centre held and springs that keep its bonds from stretching far, which can raise it. A point whose layer then moved by over 0.8 Å is passed over, so the easiest way in may be lower. It lay 5.1 Å from the slab, and at -0.27 eV against the free molecule in rev-vdW-DF2. So no clear barrier over the gas was seen, but the potential may hide one further in.", "rates": {"about": "By transition-state theory, at kT/h over the highest in free energy of the top and the two sides, with no tunnelling, diffusion or count of equivalent paths. Where two fragments meet, a constant is per site, and is to be multiplied by both coverages. The adsorbate's atoms vibrate harmonically on a rigid slab, with imaginary modes and those under 50 cm⁻¹ raised to that, which understates the entropy of what is loosely bound. They leave out the layer's own vibrations and the entropy of its arrangements.", "°C": [200, 300, 400], "forward": {"rev-vdW-DF2_zero_point_change_to_the_top_eV": -0.06, "rev-vdW-DF2_prefactor_over_the_top_at_300_°C_per_s": "7.7e+11", "log10_rate_constant_per_s": {"rev-vdW-DF2": [8.0, 8.7, 9.2], "r²SCAN+rVV10": [8.0, 8.7, 9.2], "optB88-vdW": [7.1, 7.9, 8.5], "RPBE": [7.8, 8.5, 9.0], "range": [0.9, 0.8, 0.7], "range_without_RPBE": [0.9, 0.8, 0.7]}}, "backward": {"rev-vdW-DF2_zero_point_change_to_the_top_eV": -0.02, "rev-vdW-DF2_prefactor_over_the_top_at_300_°C_per_s": "1.2e+12", "log10_rate_constant_per_s": {"rev-vdW-DF2": [9.3, 9.8, 10.2], "r²SCAN+rVV10": [10.2, 10.6, 10.8], "optB88-vdW": [9.2, 9.8, 10.1], "RPBE": [9.9, 10.3, 10.6], "range": [1.0, 0.8, 0.7], "range_without_RPBE": [1.0, 0.8, 0.7]}}, "from_the_gas": {"about": "Of an ideal gas that is trapped at every collision, and then either leaves or takes this step, on 15 sites a nm². It assumes a free way to where the path begins, which may be a ready hole in the layer, so the real chance may be orders of magnitude lower.", "collisions_per_site_and_s_at_10_Pa": [8400.0, 7600.0, 7000.0], "log10_chance_per_collision_if_the_way_in_is_free": {"rev-vdW-DF2": [0.0, 0.0, 0.0], "r²SCAN+rVV10": [0.0, 0.0, 0.0], "optB88-vdW": [0.0, 0.0, -0.2], "RPBE": [-15.7, -14.2, -13.1], "range": [15.7, 14.2, 13.1], "range_without_RPBE": [0.0, 0.0, 0.2]}}}, "in_rev-vdW-DF2": {"apart": {"Si3H8*": "Si to 1 Co and 1 Si (×2); H to 1 Co (×2)", "H*": "H to 2 Co", "SiH3SiHSiH3*": "Si to 1 Co and 2 Si; H to 1 Si; Si to 1 Co; H to 1 Co"}, "along_the_path": {"before": {"eV_against_the_top_on_the_structures_mesh": -0.21, "parting_Si5–H7_Å": 1.77, "bonded": "Si to 1 Co and 1 Si (×3); H to 1 Co (×3)"}, "top": {"eV_against_the_top_on_the_structures_mesh": 0.0, "parting_Si5–H7_Å": 2.52, "bonded": "Si to 1 Co; H to 1 Co (×3); Si to 1 Co and 1 Si (×2)"}, "after": {"eV_against_the_top_on_the_structures_mesh": -0.06, "parting_Si5–H7_Å": 2.88, "bonded": "Si to 1 Co; H to 1 Co (×2); Si to 1 Co and 1 Si (×2); H to 2 Co"}}, "at_the_top": {"bonds_to_the_slab_Å": {"Si1–Co(s)": [2.36], "H2–Co(s)": [1.52], "Si5–Co(s)": [2.24], "Si5–Si(s)": [2.48], "H7–Co(s)": [1.53], "Si8–Co(s)": [2.31], "Si8–Si(s)": [2.42], "H11–Co(s)": [1.53]}, "own_bonds_Å": {"Si1–H2": 1.84, "Si1–H3": 1.49, "Si1–H4": 1.5, "Si1–Si5": 2.38, "Si5–H6": 1.51, "Si5–Si8": 2.6, "Si8–H9": 1.5, "Si8–H10": 1.5, "Si8–H11": 1.78}, "bader_charge_e": -0.14, "bader_charges_e": {"Si1": 1.61, "Si5": 0.7, "Si8": 1.54}, "work_function_eV": {"the_layer_alone": 4.07, "with_it": 4.5}, "wavenumbers_cm-1": "486i 139 165 183 201 219 255 303 314 357 410 449 450 509 540 545 583 642 692 709 736 802 892 923 925 1794 1820 1857 2006 2089 2113 2118 2173", "to_the_nearest_spectators_Å": ["H4–H(l) 1.89", "H7–H(l) 2.31", "Si8–H(l) 2.82"], "structure_Å": "Si1 0.00 0.00 1.88; H2 -0.94 -1.47 1.29; H3 0.83 -0.81 2.82; H4 -1.11 0.47 2.77; Si5 1.40 1.90 1.66; H6 2.16 2.20 2.94; H7 3.69 2.03 0.63; Si8 0.09 4.14 1.83; H9 1.33 4.73 2.43; H10 -0.89 3.88 2.94; H11 -0.64 5.66 1.27; Co(s) -0.58 -1.08 -0.13; Si(s) 0.30 2.98 -0.29; Co(s) 2.48 2.02 -0.30; Co(s) -0.61 5.10 -0.16; H(l) -2.70 -0.50 2.45; H(l) 5.43 2.20 2.15; H(l) -2.71 4.55 1.89"}}, "notes": ["The clean face's top is no saddle.", "In RPBE the reactant lies above the free molecule at this structure, so barriers and rates from that state mean little there."], "doubts": ["Some of these results are doubtful; see the notes after them."], "notes_on_the_results": {"doubts": ["On PET-MAD 19 of 56 starts of Si3H8* broke up, so it may split where it reaches the slab, as most of those starts put it in a ready hole in the layer. Its state is only the lowest that stayed whole.", "In rev-vdW-DF2 2 of 4 starts of Si3H8* on the clean face didn't stay as they were. The lowest of those became SiH3SiH2SiH2* + H*, 0.19 eV above the given state, which may be short-lived.", "On PET-MAD 58 of 112 starts of Si3H8* on the clean face broke up, so it may split as it lands. Its state is only the lowest that stayed whole."]}, "run_times": ["a search for a fragment's layers with the learned potential PET-MAD (176 atoms): 5,891 s on 16 vCPUs (AMD EPYC).", "anneals by molecular dynamics, and relaxations with a learned potential, and not DFT (128 atoms): 136 s on one shared H100.", "relaxations with a learned potential, and not DFT (128 atoms): 2 s on one shared H100.", "rev-vdW-DF2 relaxation of a slab in our DFT code, 5 runs (128 atoms): 134 to 301 s each on 16 vCPUs (AMD EPYC, Intel Xeon).", "rev-vdW-DF2 single point on a slab in our DFT code, with a search for lower electronic states, 4 runs (128 to 139 atoms): 40 to 891 s each on 16 vCPUs (AMD EPYC, Intel Xeon).", "a search for a fragment's poses with the learned potential PET-MAD (107 atoms): 1,563 s on 16 vCPUs (AMD EPYC).", "a search for a step's saddles with the learned potential PET-MAD, 2 runs (107 to 139 atoms): 1,077 to 1,695 s each on 16 vCPUs (AMD EPYC).", "a search for a fragment's poses among spectators with the learned potential PET-MAD (139 atoms): 1,706 s on 16 vCPUs (AMD EPYC).", "rev-vdW-DF2 search for a saddle and its ends in our DFT code, with the learned potential PET-MAD choosing the steps (139 atoms): 686 s on 16 vCPUs (AMD EPYC).", "r²SCAN+rVV10 single point on a slab in our DFT code, with a search for lower electronic states, 2 runs (128 to 139 atoms): 271 to 466 s each on 16 vCPUs (Intel Xeon).", "optB88-vdW single point on a slab in our DFT code, with a search for lower electronic states, 2 runs (128 to 139 atoms): 65 to 144 s each on 16 vCPUs (AMD EPYC, Intel Xeon).", "RPBE single point on a slab in our DFT code, with a search for lower electronic states, 2 runs (128 to 139 atoms): 47 to 55 s each on 16 vCPUs (AMD EPYC).", "rev-vdW-DF2 force constants of an adsorbate by finite differences in our DFT code, 2 runs (139 atoms): 422 to 668 s each on 16 vCPUs (AMD EPYC)."]}